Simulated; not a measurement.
{"property": "hyperfine couplings of a paramagnetic defect, as ESR and ENDOR would see them", "host": "zinc-blende GaAs", "formula": "GaAs", "defect": "Cu on a site of Ga next to Sn on a site of Ga", "symbol": "Cu_Ga–Sn_Ga", "charge": 0, "spin_S": "1/2", "method": "HSE06 in the plane-wave PAW program VASP 6.6.1 (a patched build), in a supercell at a fixed spin. The starting structure and the spin came from an earlier search over sites, shapes and spins, in r²SCAN and HSE06 in our DFT code.", "no_result": "Its calculation didn't finish. So it has no couplings here, which says nothing of the real defect's.", "run_times": ["an HSE06 relaxation and hyperfine couplings in VASP, with no result as it passed its time limit: 60,004 s on 32 vCPUs (AMD EPYC)."]}